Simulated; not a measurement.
{"formula": "ZrRhAl", "space_group": "Pnma", "property": "Bader charges", "method": {"name": "r²SCAN, with Bader's analysis of the density", "program": "our DFT code", "known_error": "In our tests on over 100 crystals, our DFT code's and VASP's mean charges of an element differed by 0.01 e in the median, and by about 0.3 e at most, in perchlorates, where our DFT code's match a calculation with all the electrons."}, "notes": ["A Bader charge is not an oxidation state: in a salt it's usually smaller, and in an alloy it also counts how the atoms share the space.", "Our own script averages the atoms' charges, and gives any maximum of the density on a bond between two like atoms of a non-metal or metalloid to those atoms.", "Electrons between the atoms, as in an electride, count as an atom's unless the density has a maximum there."], "structure": {"cell": {"a": 6.401, "b": 4.299, "c": 7.491}, "sites": [["Zr", "4c", 0.0257, 0.25, 0.1812], ["Rh", "4c", 0.2483, 0.25, 0.8925], ["Al", "4c", 0.1419, 0.25, 0.5643]], "relaxed_in": "r²SCAN", "starting_structure": "a calculated one from the Open Quantum Materials Database"}, "values": {"mean_charges_e": {"Zr": 1.56, "Rh": -2.98, "Al": 1.42}, "mean_basin_volumes_Å3": {"Zr": 14.4, "Rh": 28.3, "Al": 8.8}}, "ground_state": {"method": "r²SCAN", "program": "our DFT code", "energy_above_hull_meV_per_atom": 0, "magnetic_order": "none"}, "run_times": {"this_property": ["Our DFT code, r²SCAN single point with Bader charges (12 atoms, 420 k-points): 42 s on 4 vCPUs (AMD EPYC)."]}}